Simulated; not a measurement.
{"formula": "C23H28N2O5", "space_group": "C2", "property": "Bader charges", "method": {"name": "r²SCAN+rVV10, with Bader's analysis of the density", "program": "our DFT code", "known_error": "In our tests on over 100 crystals, our DFT code's and VASP's mean charges of an element differed by 0.01 e in the median, and by about 0.3 e at most, in perchlorates, where our DFT code's match a calculation with all the electrons."}, "notes": ["Sites are numbered by element in the order of the structure's list, and are given only where an element's atoms differ by 0.05 e or more.", "A Bader charge is not an oxidation state: in a salt it's usually smaller, and in an alloy it also counts how the atoms share the space.", "Our own script averages the atoms' charges, and gives any maximum of the density on a bond between two like atoms of a non-metal or metalloid to those atoms.", "The remaining notes are on the crystal's structure and ground state.", "In a crystal of molecules, the gap in r²SCAN+rVV10 was typically 35 to 45% narrower than by G₀W₀ in our tests."], "values": {"mean_charges_e": {"C": 0.28, "H": 0.08, "O": -1.21, "N": -1.3}, "charges_of_unlike_sites_e": {"C1": 1.99, "C2": 0.02, "C3": -0.06, "C4": -0.02, "C5": 0.41, "C6": -0.05, "C7": 1.65, "C8": -0.05, "C9": -0.04, "C10": -0.04, "C11": 0.44, "C12": -0.01, "H1": 0.04, "H2": 0.04, "H3": 0.49, "H4": 0.05, "H5": 0.04, "H6": 0.12, "H7": 0.04, "H8": 0.04, "H9": 0.04, "H10": 0.01, "H11": 0.05, "H12": 0.02, "H13": 0.04, "H14": 0.06, "O1": -1.28, "O2": -1.24, "O3": -1.15}, "mean_basin_volumes_Å3": {"C": 9.2, "H": 6.5, "O": 16.2, "N": 13.8}}, "structure": {"cell": {"a": 19.354, "b": 4.746, "c": 13.66, "beta": 125.07}, "sites": [["C", "2a", 0, 0, 0], ["C", "4c", 0.0035, 0.8946, 0.2312], ["C", "4c", 0.039, 0.1976, 0.4052], ["C", "4c", 0.0559, 0.1166, 0.3226], ["C", "4c", 0.066, 0.0106, 0.8939], ["C", "4c", 0.0873, 0.4034, 0.4905], ["C", "4c", 0.1274, 0.2029, 0.8919], ["C", "4c", 0.1225, 0.2476, 0.3275], ["C", "4c", 0.1533, 0.5316, 0.4943], ["C", "4c", 0.1706, 0.4542, 0.4125], ["C", "4c", 0.2159, 0.2646, 0.8277], ["C", "4c", 0.252, 0.0885, 0.7758], ["H", "4c", 0.0121, 0.0942, 0.5974], ["H", "4c", 0.0267, 0.7606, 0.7387], ["H", "4c", 0.0331, 0.3665, 0.9558], ["H", "4c", 0.0431, 0.759, 0.218], ["H", "4c", 0.0738, 0.4636, 0.5544], ["H", "4c", 0.1019, 0.8261, 0.9468], ["H", "4c", 0.1368, 0.1857, 0.2644], ["H", "4c", 0.1912, 0.6915, 0.5607], ["H", "4c", 0.1826, 0.4513, 0.7739], ["H", "4c", 0.2025, 0.0217, 0.685], ["H", "4c", 0.2221, 0.5562, 0.4158], ["H", "4c", 0.2019, 0.713, 0.2276], ["H", "4c", 0.2155, 0.4049, 0.1679], ["H", "4c", 0.236, 0.8325, 0.0814], ["O", "2a", 0, 0.7374, 0], ["O", "4c", 0.1498, 0.4306, 0.9408], ["O", "4c", 0.1555, 0.0913, 0.8313], ["N", "4c", 0.0335, 0.1526, 0.9526]], "relaxed_in": "r²SCAN+rVV10", "starting_structure": "a measured one from the Crystallography Open Database"}, "ground_state": {"method": "r²SCAN+rVV10", "program": "our DFT code", "energy_above_hull_meV_per_atom": 148, "magnetic_order": "none"}, "notes_on_the_results": {"notes": ["The remaining notes are on the crystal's structure and ground state.", "Its volume ends 9% smaller than in the measured structure from which it began. The calculation leaves out thermal and zero-point expansion."]}, "run_times": {"this_property": ["Our DFT code, r²SCAN+rVV10 single point with Bader charges (58 atoms, 81 k-points): 38 s on 16 vCPUs (AMD EPYC)."]}}